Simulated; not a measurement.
{"formula": "KHF2", "space_group": "I4/mcm", "property": "relaxed structure and ground state", "method": {"name": "r²SCAN+rVV10", "program": "dft", "in_general": "The crystal is relaxed with density functional theory in a plane-wave PAW code, using r²SCAN+rVV10, with spin. That is r²SCAN, a meta-GGA functional, with the nonlocal rVV10 term for dispersion forces. DFT starts from a learned potential's guess (PET-MAD or PET-OMat) where that lies near the starting structure, and from the starting structure too where the guess goes far. A few collinear magnetic orders are tried wherever a moment survives, and the relaxation keeps the starting symmetry unless such an order lowers it. All this is at 0 K, for perfectly ordered crystals, without zero-point energy, spin–orbit coupling or a Hubbard U."}, "structure": {"cell": {"a": 5.574, "c": 6.654}, "sites": [["K", "4a", 0, 0, 0.25], ["H", "4d", 0, 0.5, 0], ["F", "8h", 0.1444, 0.6444, 0]], "relaxed_in": "r²SCAN+rVV10", "starting_structure": "a measured one from the Crystallography Open Database", "before_relaxation": {"space_group": "I4/mcm", "cell": {"a": 5.67, "c": 6.81}, "sites": [["K", "4a", 0, 0, 0.25], ["H", "4d", 0, 0.5, 0], ["F", "8h", 0.1408, 0.6408, 0]]}}, "values": {"volume_Å3_per_atom": 12.92, "density_g_per_cm3": 2.51, "formation_energy_eV_per_atom": -2.464, "cohesive_energy_eV_per_atom": 3.72, "band_gap_eV": 8.01, "least_direct_gap_eV": 8.07, "magnetic_order": "none"}, "measured": ["Measured at an unlisted temperature: a = 5.670 Å and c = 6.810 Å (Peterson and Levy, The Journal of Chemical Physics, 1952; COD 1009029). The relaxed volume is 5.6% smaller. In the measured cell, the relaxed fractional coordinates put every atom within 0.03 Å of its measured place."], "notes_on_the_results": {"notes": ["Relaxed KHF₂: space group I4/mcm, 8 atoms in the primitive cell, 12.92 Å³ per atom, 2.51 g/cm³", "Neighbours: K has 8 F at 2.71 Å [KF₈ square antiprism]. H has 2 F at 1.14 Å (180° apart). F has 1 H at 1.14 Å and 4 K at 2.71 Å. The shortest K–K distance is 3.33 Å.", "Formation energy: −2.464 eV per atom, from bcc K (space group Im-3m), H₂ molecules and F₂ molecules.", "Cohesive energy: 3.72 eV per atom, from free atoms. The elements' own are K 0.92, H 2.34, F 0.89.", "Magnetism: no moments survive from a start with parallel spins.", "Band gap (r²SCAN+rVV10): 8.01 eV, indirect, from the zone-boundary point k = (0, 0, 1) to Γ. The least direct gap is 8.07 eV, at Γ. Here k is in the reciprocal axes of the conventional cell."]}, "run_times": {"this_calculation": ["r²SCAN+rVV10 single point, 2 runs (8 atoms): 6 s (7×7×7 k-mesh) and 11 s (5×5×5 k-mesh, spin-polarised) on 4 vCPUs (AMD EPYC).", "r²SCAN+rVV10 relaxation (8 atoms, 5×5×5 k-mesh, 4 steps): 8 s on 4 vCPUs (AMD EPYC).", "r²SCAN+rVV10 single point with band energies, 2 runs (8 atoms, 5×5×5 k-mesh): 2 s (bands at 6 k-points) and 3 s (bands at 60 k-points) on 4 vCPUs (AMD EPYC).", "Together these used 2.0 vCPU-minutes."]}}